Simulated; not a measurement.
{"formula": "Fe2Ge3O8", "space_group": "C2/m", "property": "band gap", "method": {"name": "HSE06, without phonons or spin–orbit coupling", "program": "dft", "known_error": "In our tests on 44 magnetic insulators of 3d metals, HSE06 missed the measured gap, mostly an edge of absorption, by 0.7 eV on average, and was usually too wide."}, "notes": ["Whether the gap is direct is judged in the zone of the magnetic cell, which is twice as large as the crystal's primitive cell and folds its bands.", "The remaining notes are on the crystal's structure and ground state.", "r²SCAN+U can choose the wrong magnetic order, or give one to a crystal that really has none."], "structure": {"cell": {"a": 10.103, "b": 5.729, "c": 4.903, "beta": 103.5}, "sites": [["Fe", "4i", 0.2861, 0, 0.8776], ["Ge", "2a", 0, 0, 0], ["Ge", "4h", 0, 0.2583, 0.5], ["O", "4i", 0.099, 0, 0.3753], ["O", "4i", 0.3962, 0, 0.593], ["O", "8j", 0.1102, 0.2247, 0.8705]], "relaxed_in": "r²SCAN+U (U = 2.5 eV on Fe)", "starting_structure": "a calculated one from the Alexandria database"}, "values": {"band_gap_eV": 2.42, "gap_type": "indirect", "least_direct_gap_eV": 2.49, "sizes_of_the_largest_moments_within_atomic_spheres_μB": {"Fe": 3.38}}, "ground_state": {"method": "r²SCAN+U", "program": "dft", "energy_above_hull_meV_per_atom": 36, "band_gap_eV": 1.85, "magnetic_order": "antiferromagnetic"}, "run_times": {"this_property": ["HSE06 single point with band energies (26 atoms, 30 k-points, bands at 4 k-points, spin-polarised): 84 s on 16 vCPUs (AMD EPYC)."]}}